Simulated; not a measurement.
{"step": "SiHCl3* → SiCl3* + H*", "covered_by": "Ta*, 27 in the cell, or 17.7 a nm²", "face": "TaSi₂(10-12)", "about": "Part of a network of reactions for the thermal atomic layer deposition of TaSi2 on itself. The slab was cut from the crystal at rev-vdW-DF2's lattice (a = 4.800, c = 6.586 Å), and is 7.6 Å thick, with its lowest 52% of atoms held and Si outermost. In rev-vdW-DF2 it had the lowest surface energy of 24 endings of 6 low-index faces that aren't polar, each in its smallest cell, at chemical potentials midway between those of the film's equilibria with its two neighbouring solids. In rev-vdW-DF2's tests of this slab with Cl, CO and an adatom, a finer k-mesh than the energies' moved an energy of adsorption by up to 0.009 eV (0.6%), a wider cell (where the site was the same) by 0.01 eV (0.7%), and more held layers by 0.06 eV (3.8%), where the percentages are of those energies' mean size.", "method": "Plane-wave PAW DFT in our DFT code. rev-vdW-DF2 made the structures and vibrations, from starts that learned potentials proposed, and r²SCAN+rVV10, optB88-vdW and RPBE are single points on those structures. optB88-vdW is close kin to rev-vdW-DF2, so their agreement shows little. RPBE has no dispersion, so it binds large fragments too weakly, to the slab and to each other. A star marks what is adsorbed. Energies are electronic, with no zero-point energy unless they say so. PET-MAD ran with D3 dispersion. The slab is Ta27Si60, with its lowest 45 atoms held, in a cell of 1.53 nm² by 27.5 Å, with a dipole correction. Its k-mesh is 2×2 shifted for structures and 3×3 shifted for energies, which are extrapolated from a Gaussian smearing of 0.2 eV. Each energy had a search for lower electronic states. rev-vdW-DF2's also tested for a magnet, and the other methods have spin only where it found one. In a bond or a structure the slab's atoms are marked (s) and the layer's (l), and z is from the slab's highest atom under the layer alone. Atoms count as bonded within 1.22 times the sum of their covalent radii plus 0.1 Å, and hollows of different stacking aren't told apart. Wavenumbers are with the slab held still, so by the reduced mass the stretch of a bond to one of its atoms is too low, by up to about half where that atom is much the lighter. The layer is held still too, so the stretch of a heavy atom's bond to one of its light atoms can be several times too low. The layer serves as the surface. Its atoms stay near their places in the lowest arrangement found in which all touch the slab, and none of the slab's moves by over about 1.8 Å. Each energy is taken against that layer alone. Whatever the equation names is added to the whole layer. Whether such a layer would form, or last at a process's temperature, isn't tested here. Each reactant and product is at its lowest found, in a cell of its own with the whole layer. But SiHCl3* was sought by landing the free molecule, so a lower form may lie behind a barrier. A path may pass through such a form, and the values still count from the given one.", "the_layer_alone_in_rev-vdW-DF2": {"copies_by_their_bonds": {"Ta to 1 Si": 9, "Ta to 3 Si and 1 Ta": 4, "Ta to 3 Si and 2 Ta": 3, "Ta to 2 Si and 1 Ta": 3, "Ta to 4 Si and 3 Ta": 3, "Ta to 5 Si and 2 Ta": 3, "Ta to 2 Si": 2}, "contacts_of_bonding_length_between_copies": {"Ta–Ta": 88}, "it_rebuilds_the_face": "It moves atoms of the slab by up to about 1.7 Å."}, "search": "The learned potential PET-MAD began 36 scans and 80 guesses with the bonds half made, and refined the lowest. DFT tried 3 of its lowest paths, and a lower one may exist. Moves between sites are taken to be faster than the step.", "known_errors": ["Against 15 barriers of small molecules on Ru, Rh, Ir and NiAl, derived from measurements (three are those of functionals that match molecular beams, one of them RPBE), the mean absolute error was 0.41 eV (46% of the mean size) in rev-vdW-DF2, 0.50 (55%) in r²SCAN+rVV10, 0.35 (39%) in optB88-vdW and 0.16 (18%) in RPBE. On average rev-vdW-DF2 put the 7 from the gas 0.56 eV (77%) too low, the 5 splittings on the surface 0.29 eV (31%) too low and the 3 recombinations 0.28 eV (22%) too high. In rev-vdW-DF2, 29 differences between them of over 0.2 eV (0.87 on average) were 58% off, and 86% had the right sign. So rev-vdW-DF2 missed our pass mark (0.2 eV and 25%, with differences under 50% off and 85% right in sign). RPBE met it. Trends between faces are barely tested. No measured case had a halogen, a precursor or a large ligand, or was on Mo or a silicide.", "That check is of clean faces. Among spectators only two values were checked, water's binding among O on Ru and CO's barrier to burning among O on Rh (with 0.44 of a layer, against the measured 0.5), and the mean absolute error was 0.18 eV (20% of the mean size) in rev-vdW-DF2, 0.33 (37%) in r²SCAN+rVV10, 0.18 (21%) in optB88-vdW and 0.27 (30%) in RPBE. These are too few for a pass.", "A lower arrangement may exist. A fragment that is no step's reactant has seldom had such a start.", "Of 161 random states and tops on covered faces, a search twice as long from another seed found one lower by over 0.1 eV for 29 (18%), by 1.12 eV at most, and only a higher one for 25. It found one for 1 of the 2 that had none.", "In 14 random cases with no spin in the narrower cells, VASP's r²SCAN+rVV10 gave the saddles' heights over their two ends within 0.008 eV of this program's on average (1.0% of their mean size), and 0.04 eV at worst."], "outcome": "On the lowest proposed path DFT couldn't converge this step's saddle, so the barrier is only an estimate, which may be too high or too low. The top is no stationary point: DFT relaxed it with its reacting coordinates held where PET-MAD's path was highest, and with springs on any other bond within the adsorbate that was about to part. ", "in_rev-vdW-DF2": {"apart": {"SiHCl3*": "Cl to 1 Ta (×2)", "H*": "H to 2 Ta"}, "at_the_top": {"bonds_to_the_slab_Å": {"Cl1–Ta(l)": [2.6], "Cl4–Ta(l)": [2.66]}, "own_bonds_Å": {"Cl1–Si2": 2.11, "Si2–H3": 1.47, "Si2–Cl4": 2.12, "Si2–Cl5": 2.04}, "bader_charge_e": -0.27, "bader_charges_e": {"Cl1": -0.79, "Si2": 2.66, "H3": -0.61, "Cl4": -0.78, "Cl5": -0.75}, "work_function_eV": {"the_layer_alone": 4.36, "with_it": 3.85}, "wavenumbers_cm-1": "25 29 47 55 118 140 149 152 220 330 432 547 632 689 2229", "structure_Å": "Cl1 0.00 0.00 3.47; Si2 1.48 0.62 4.84; H3 1.03 0.18 6.17; Cl4 3.28 -0.38 4.35; Cl5 1.74 2.64 4.81; Ta(l) 0.60 0.18 0.94; Ta(l) 3.94 -0.42 1.77"}}, "notes": ["On the clean face's lowest proposed path DFT found no saddle, as it only falls towards the products, so there is no top to compare.", "SiHCl3* is taken as it lands from the gas, with no full bond from its Si to the slab. A form with one may be much lower, and may be the one in which it lands on another face."], "doubts": ["Some of these results are doubtful; see the notes after them."], "notes_on_the_results": {"doubts": ["In rev-vdW-DF2 4 of 5 starts of SiHCl3* didn't stay as they were. The lowest of those became SiH* + 3 Cl*, 5.59 eV below the given state, which may be short-lived.", "On PET-MAD 79 of 112 starts of SiHCl3* broke up, so it may split as it lands. Its state is only the lowest that stayed whole.", "The top moves distant atoms of the slab or the layer by up to 0.57 Å, so its energy may include a change of the face itself."]}, "run_times": ["a search for a fragment's layers with the learned potential PET-MAD (117 atoms): 2,686 s on 16 vCPUs (AMD EPYC).", "anneals by molecular dynamics, and relaxations with a learned potential, and not DFT (114 atoms): 105 s on one shared H100.", "relaxations with a learned potential, and not DFT (114 atoms): 2 s on one shared H100.", "rev-vdW-DF2 relaxation of a slab in our DFT code, 5 runs (114 atoms): 230 to 410 s each on 16 vCPUs (AMD EPYC).", "rev-vdW-DF2 single point on a slab in our DFT code, with a search for lower electronic states, 2 runs (114 atoms): 65 to 702 s each on 16 vCPUs (AMD EPYC).", "a search for a fragment's poses with the learned potential PET-MAD (119 atoms): 2,184 s on 16 vCPUs (Intel Xeon).", "a search for a step's saddles with the learned potential PET-MAD (119 atoms): 6,773 s on 16 vCPUs (Intel Xeon).", "rev-vdW-DF2 search for a saddle and its ends in our DFT code, with the learned potential PET-MAD choosing the steps (119 atoms): 3,994 s on 16 vCPUs (AMD EPYC).", "a run of our DFT code that needed more memory, 2 runs (114 to 119 atoms): 266 to 809 s each on 16 vCPUs (AMD EPYC, Intel Xeon).", "rev-vdW-DF2 single point on a slab in our DFT code, with a search for lower electronic states, 2 runs (114 to 119 atoms): 350 to 404 s each on 32 vCPUs (AMD EPYC).", "r²SCAN+rVV10 single point on a slab in our DFT code, with a search for lower electronic states, 2 runs (114 to 119 atoms): 786 to 817 s each on 16 vCPUs (Intel Xeon).", "optB88-vdW single point on a slab in our DFT code, with a search for lower electronic states, 2 runs (114 to 119 atoms): 466 to 484 s each on 16 vCPUs (Intel Xeon).", "RPBE single point on a slab in our DFT code, with a search for lower electronic states, 2 runs (114 to 119 atoms): 189 to 242 s each on 16 vCPUs (AMD EPYC, Intel Xeon).", "rev-vdW-DF2 force constants of an adsorbate by finite differences in our DFT code (119 atoms): 1,222 s on 16 vCPUs (AMD EPYC)."]}